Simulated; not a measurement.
{"formula": "CaAgScS3", "space_group": "P2_1/m", "property": "point defect", "of": {"defect": "interstitial H"}, "method": {"name": "r²SCAN supercell at one k-point, searched from several starting structures in PBEsol, corrected for its size, and set against HSE06's band edges", "program": "VASP 6.6.1, with our DFT code for the band edges and the permittivity, and pydefect 0.10.1 for the correction", "known_error": "Hydrogen's levels were 0.07 eV from measured ones on average in eight semiconductors; formation energies were 0.5 eV off for Schottky and Frenkel pairs, nearly all in halides, and a like calculation of neutral oxygen vacancies was 0.8 eV off."}, "notes": ["Charges from +1 to −1 were calculated, in a supercell of 48 atoms whose images lie 10.0 Å apart. There, at one mean-value k-point, away from Γ, VASP relaxed twelve defect structures with PBEsol, and then, with r²SCAN, the best at each charge that the defect held. A relaxation stops, often at its first step in the second functional, once it is predicted to gain under 4 meV more in the first or 8 meV in the second, and that gain is counted. One that runs out of steps may have up to 50 meV left. The size correction (after Kumagai and Oba) uses a static permittivity of 16 to 30 by axis.", "H₂ is taken as no richer than at 1000 K and 1 bar, and all else is at 0 K. Steam and hydrogen's other gaseous compounds are counted only as solids at 0 K, so in a crystal that hydrogen reduces easily the true formation energy is higher.", "Only its likeliest places were calculated, so a lower one may have been missed. Only the nearest neighbours are listed, so longer bonds may be left out.", "The remaining notes are on the crystal's structure and ground state.", "r²SCAN puts Cu's and Ag's filled d levels too high, so such a compound's gap is typically 0.6 to 1.1 eV too narrow, and can close."], "structure": {"cell": {"a": 7.275, "b": 3.821, "c": 9.247, "beta": 106.5}, "sites": [["Ag", "2e", 0.112, 0.25, 0.0909], ["Ca", "2e", 0.26, 0.25, 0.7899], ["Sc", "2e", 0.6886, 0.25, 0.6536], ["S", "2e", 0.0659, 0.25, 0.3445], ["S", "2e", 0.567, 0.25, 0.3654], ["S", "2e", 0.6905, 0.25, 0.9583]], "relaxed_in": "r²SCAN", "starting_structure": "a calculated one from the Open Quantum Materials Database"}, "values": {"host_band_gap_eV": 1.56, "stable_charges": [1, -1], "transition_levels": [{"charges": "+1/-1", "above_valence_band_eV": 1.14, "below_conduction_band_eV": 0.42}], "formation_energy_with_fermi_level_at_valence_band_top_eV": {"+1": 0.52, "0": 2.04, "-1": 2.8}, "formation_energy_with_fermi_level_in_mid_gap_eV": 1.3, "growth_for_these_energies": {"favours_the_defect": "most", "chemical_potentials_from_elements_at_0_K_eV": {"H": -0.71}, "in_equilibrium_with": ["H₂ gas at 1000 K and 1 bar"]}, "capture_of_a_carrier": {"charge_before": 0, "captures": "electron", "zero_phonon_line_eV": 0.79, "relaxation_energy_eV": 0.46, "mean_phonon_energy_meV": 48, "huang_rhys_factor": null, "classical_barrier_to_nonradiative_capture_eV": 0.06, "emission_peak_if_radiative_eV": null, "emission_width_at_300_K_eV": null}}, "ground_state": {"method": "r²SCAN", "program": "our DFT code", "energy_above_hull_meV_per_atom": 80, "magnetic_order": "none"}, "notes_on_the_results": {"notes": ["Aligned by the mean electrostatic potential, HSE06's valence-band top lies 0.38 eV below r²SCAN's, and its conduction-band bottom 0.25 eV above r²SCAN's, whose gap is 0.93 eV with the supercell's settings. Unless it is said below, a deep level stays put while those edges move, so its depth changes by that edge's shift.", "The level (+1/−1) takes more than one electron at once (negative U), and there the charge 0 lies 0.38 eV higher.", "At a charge of +1, it has 1 S at 1.38 Å, and one Ag atom has moved 1.8 Å away from it. At a charge of −1, it has 3 Ag at 1.82 to 2.09 Å and 1 Ca at 2.22 Å.", "At a charge of 0 the defect can capture an electron from the conduction-band bottom, which frees 0.79 eV. The atoms then move, by 6.9 amu^½ Å in mass-weighted distance, and give 0.46 eV to phonons, so the emission peaks at 0.33 eV. Of that relaxation, 0.18 eV is the correction for the cell's size, mostly for the ions' polarisation beyond it. The motion and its forces are only those within the cell. By the forces that set off that motion, the phonons' mean energy is 48 meV, and so the Huang–Rhys factor is 9.6. That makes the band 0.35 eV wide at half its height in the cold, and 0.41 eV at 300 K. The two states' parabolas cross 0.06 eV up, which is the classical barrier to capture without light. Any error in HSE06's gap passes into these energies. This capture is at the level (0/−1), 0.76 eV above the valence-band top and 0.79 eV below the conduction-band bottom. That isn't among the levels above, since the state at a charge of 0 misses being stable by 0.38 eV where it comes nearest. In that state, with one unpaired electron and 58% of the atoms' spin on one S, two Ag and one H, it has 3 Ag at 1.84 to 1.89 Å and 1 Ca at 2.51 Å. Stiff modes rule the phonons' mean energy, and far softer ones the atoms' motion, so that Huang–Rhys factor can't be trusted. By these energies so much of what the capture frees goes to phonons that it would hardly give light, so its peak and width are only for information. In our tests in GaN, this method's emission peaks were 0.15 to 0.9 eV too low."]}, "run_times": {"this_property": ["Our DFT code, r²SCAN single point (12 atoms, 36 k-points): 8 s on 4 vCPUs (AMD EPYC).", "Our DFT code, HSE06 single point with band energies (12 atoms, 70 k-points, bands at 2 k-points): 2.1 min on 16 vCPUs (AMD EPYC).", "Our DFT code, r²SCAN single point with band energies (12 atoms, 80 k-points, bands at 4 k-points): 8 s on 4 vCPUs (AMD EPYC).", "Our DFT code, r²SCAN DFPT Γ-point phonons, permittivity and Born charges with their ground state (12 atoms, 96 k-points, further k-points of its own for the field's response): 1.7 min on 16 vCPUs (AMD EPYC).", "pydefect, finite-size charge corrections, 14 runs: 2 to 3 s each on 4 vCPUs (AMD EPYC), summing to 31 s.", "Its runs, timed or not, include those on the perfect crystal, and any on an element, but not those behind its hull of competing phases."]}}